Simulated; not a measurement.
{"formula": "KLi2PbF8", "space_group": "P-1", "property": "magnetic ground state among collinear orders", "method": {"name": "r²SCAN", "program": "dft", "known_error": "On insulators without a U in our tests, it told rightly whether a magnet has a net moment or is an antiferromagnet in 124 of 135, missed measured ordered moments by 0.4 μB on average, and gave an order to 9 of 22 that really have none. Its competing phases and elements may have used any of our builds. Put on one zero, their energies agreed within 0.13 meV per atom in nine of ten, but about one magnetic run in fifty ended in another state."}, "notes": ["The moments are spins alone, and a site's is that within a sphere whose radius is about 0.4 of its atom's shortest bond.", "A label such as F4 counts that element's sites, in the structure's order.", "The values with spin–orbit coupling rest on a further run, with no atom moved and the spins started along c. All the others leave it out.", "Where the moments lie on non-metals, the gap in r²SCAN can be far narrower than a hybrid functional's."], "caution": "Some of these results are doubtful; see the notes after them.", "values": {"magnetic_order": "ferromagnetic", "kind_of_order_is_decided_in_this_method": false, "net_moment_μB_per_formula_unit": 1.0, "magnetisation_T": 0.068, "site_moments_μB": {"F4": 0.48}, "with_spin_orbit": {"sizes_of_spin_moments_μB": {"F": {"from": 0.0, "to": 0.48}}, "net_spin_moment_μB_per_formula_unit": 1.0}, "without_it_on_the_same_k_points": {"sizes_of_spin_moments_μB": {"F": {"from": 0.0, "to": 0.48}}, "net_spin_moment_μB_per_formula_unit": 1.0}}, "structure": {"cell": {"a": 4.751, "b": 4.731, "c": 7.652, "alpha": 92.48, "beta": 91.02, "gamma": 92.49}, "sites": [["K", "1a", 0, 0, 0], ["Li", "2i", 0.476, 0.5088, 0.2979], ["Pb", "1b", 0, 0, 0.5], ["F", "2i", 0.2357, 0.1703, 0.3028], ["F", "2i", 0.2276, 0.2026, 0.7065], ["F", "2i", 0.2795, 0.6715, 0.5026], ["F", "2i", 0.3325, 0.5604, 0.0606]], "relaxed_in": "r²SCAN", "starting_structure": "a calculated one from the Alexandria database"}, "ground_state": {"method": "r²SCAN", "program": "dft", "energy_above_hull_meV_per_atom": 52}, "notes_on_the_results": {"notes": ["The lowest orders that were compared lie within 1 meV per magnetic atom of each other, so in this method the crystal would order only below about 10 K, if at all, unless other pairs of spins couple more strongly.", "The magnetic order is undecided, since the lowest states are too close to rank with confidence. One of them has opposed spins and no net moment, and the values are for another.", "This is the lowest state found from 17 collinear starts. With the full k-points, and relaxed only where that promised a gain, the best other state, in which the share of F4–F4 pairs that are opposed is none at 3.30 Å, all at 4.53 Å and all at 6.94 Å, lies within 0.1 meV per magnetic atom of it. The gap depends on the order: in r²SCAN and on the same k-points, another state, with opposed spins and no net moment, has a gap that is 0.05 eV wider. The atoms that count as magnetic here are 1/4 of the F."]}}